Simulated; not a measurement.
{"material": "NbPtSi on 6H-SiC(0001)", "family": "contacts to silicon carbide", "design": {"semiconductor": "6H-SiC", "face": "(0001)", "contact": "NbPtSi"}, "name": "NbPtSi on 6H-SiC(0001)", "semiconductor": "6H-SiC", "semiconductor_face": "(0001)", "contact": "NbPtSi", "contact_structure": "relaxed from COD 1522281", "contact_space_group": "Pnma", "spin": "none, so any magnetic order is left out", "terminating_element": null, "segregated_element": null, "method": "Periodic cells of alternating semiconductor and contact, each with two interfaces and its own orientation of the contact, which takes the strain. The learned potential PET-MAD chose each cell's endings and arrangement. Our DFT code then relaxed all but the semiconductor's middle in r²SCAN (PAW, 480 eV). A barrier joins r²SCAN's Fermi level to the bulk's HSE06 band edges through the electrostatic potential in that middle, with spin–orbit coupling in the valence edge. It is the named face's, and the interface energy is the mean of that face's and the opposite one's. The interface energy is against the bulk semiconductor and the strained contact, whose strain energy is the learned potential's, at the chemical potentials given, which are in the middle of any range that is left free, and against the pure element for any added atoms. That with no reservoir has each cell at the potentials that favour it least, of those that the two crystals allow. A relaxation has settled once its forces are under 0.12 eV/Å and the next step promises under 0.03 eV, or once they are under 0.35 eV/Å and two steps have gained under 0.03 eV.", "check_against_measurements": {"summary": "This method failed its comparison with measurements on such contacts. Against 8 published barriers of cleanly laid or reacted contacts on bare 6H-SiC, it was 0.39 eV off (root mean square), and 0.18 eV too high on average. Seven more, on oxygen-covered 3C-SiC, were 0.71 eV too low. Over all 15, the difference between two contacts was 0.51 eV off, which is worse than the 0.41 eV of predicting none, and had the right sign in only 12 of 23 pairs that differ by 0.2 eV or more. Most compounds, and interface energies, are unchecked. The calculated gaps are 0.11 to 0.14 eV under the measured ones in Hara's thesis (Kyoto University). So these values are this method's, and aren't known to be a real contact's.", "properties": {}}, "notes": ["with one cell, the barrier is that of the arrangement found, and another search could give a different one", "on this polar face the barrier is rough, as the potential's slope in the semiconductor's middle is followed in a straight line to the face", "every interface is clean and at 0 K; the search lets the outer 3 to 4 Å of each crystal mix, which for a reactive metal can take up most or all of the contact, as that may be only 11 Å thick", "the search is short and can miss the lowest arrangement, and the barriers have no image lowering or band bending", "the k-mesh is shifted to leave out the zone's centre, so states at a band's very edge aren't sampled; a negative barrier means that the Fermi level lies in the band, and its size is rough", "VASP supplied the band edges' small steps from the k-mesh to the true extrema, and the spin–orbit shift", "the search could add or remove outer atoms, so the element that meets the contact needn't be the one that usually ends this face"], "electron_barrier_eV": 1.31, "hole_barrier_eV": 1.6, "hse06_band_gap_eV": 2.91, "interface_energy_J_per_m2": 1.9, "interface_energy_with_no_reservoir_J_per_m2": 2.46, "values_are": "means over the cells", "cells_without_a_result": 0, "barrier_standard_error_eV": 0.27, "barrier_standard_error_is": "from the 0.27 eV by which such a contact's cells usually scatter", "chemical_potentials_against_the_elements_eV": {"Si": -0.36, "C": -0.36, "Nb": -1.12, "Pt": -1.12}, "cells": [{"contact_face": "(100)", "contact_strains_percent": [6.6, -4.5], "area_angstrom2": 57.4, "formula": "C63Nb16Pt18Si86", "electron_barrier_eV": 1.31, "hole_barrier_eV": 1.6, "interface_energy_J_per_m2": 1.9, "rough_electron_barrier_at_the_opposite_face_eV": 0.94, "k_mesh": [4, 4, 1], "largest_force_eV_per_angstrom": 0.063, "relaxation_settled": true, "thickest_mixed_layer_angstrom": 0.0, "contact_atoms": 50, "contact_atoms_over_3.6_angstrom_from_the_semiconductors": 34, "structure_from_the_learned_potential": {"lattice_angstrom": [[-1.538, 7.993, 0.0], [-6.153, -5.329, 0.0], [-2.801, -1.011, 38.354]], "species": ["Pt", "Pt", "Si", "Si", "Si", "Si", "Pt", "Pt", "Nb", "Nb", "Nb", "Nb", "Pt", "Pt", "Si", "Si", "Si", "Si", "Si", "Si", "Si", "C", "C", "C", "C", "C", "C", "C", "Si", "Si", "Si", "Si", "Si", "Si", "Si", "C", "C", "C", "C", "C", "C", "C", "Si", "Si", "Si", "Si", "Si", "Si", "Si", "C", "C", "C", "C", "C", "C", "C", "Si", "Si", "Si", "Si", "Si", "Si", "Si", "C", "C", "C", "C", "C", "C", "C", "Si", "Si", "Si", "Si", "Si", "Si", "Si", "C", "C", "C", "C", "C", "C", "C", "Si", "Si", "Si", "Si", "Si", "Si", "Si", "C", "C", "C", "C", "C", "C", "C", "Si", "Si", "Si", "Si", "Si", "Si", "Si", "C", "C", "C", "C", "C", "C", "C", "Si", "Si", "Si", "Si", "Si", "Si", "Si", "C", "C", "C", "C", "C", "C", "C", "Si", "Si", "Si", "Si", "Si", "Si", "Si", "C", "C", "C", "C", "C", "C", "C", "Si", "Si", "Si", "Si", "Si", "Si", "Si", "Pt", "Pt", "Pt", "Si", "Si", "Pt", "Si", "Si", "Nb", "Nb", "Nb", "Nb", "Pt", "Pt", "Si", "Si", "Si", "Si", "Pt", "Pt", "Nb", "Nb", "Nb", "Nb", "Pt", "Pt", "Si", "Si", "Si", "Si", "Pt", "Pt", "Nb", "Nb", "Nb", "Nb"], "cartesian_positions_angstrom": [[-1.508, 1.899, -16.522], [-2.275, 5.982, -16.474], [-3.166, 3.692, -16.181], [-5.444, -2.907, -15.876], [-2.366, -0.309, -15.835], [-6.198, 1.053, -15.865], [-5.386, 3.292, -15.364], [-4.59, -0.658, -15.323], [-1.15, 4.006, -14.5], [-0.356, 0.203, -14.335], [-3.157, 1.893, -14.192], [-3.715, 5.302, -14.134], [-4.856, -2.804, -13.517], [-5.952, 1.095, -13.426], [-1.971, 6.216, -12.416], [-2.806, 3.615, -12.343], [-6.3, 3.232, -12.344], [-1.765, 0.695, -12.281], [-6.075, -1.286, -12.236], [-3.258, -1.577, -12.117], [-4.174, 0.608, -12.072], [-6.156, 3.491, -10.47], [-1.608, 6.223, -10.471], [-3.042, 3.554, -10.43], [-1.55, 0.897, -10.404], [-6.144, -1.7, -10.379], [-3.108, -1.809, -10.28], [-4.555, 0.888, -10.273], [-6.144, -3.536, -9.842], [-4.613, 4.398, -9.8], [-6.169, 1.74, -9.802], [-1.552, 4.469, -9.763], [-1.56, -0.888, -9.736], [-3.046, 1.804, -9.718], [-4.608, -0.884, -9.656], [-6.146, -3.547, -7.927], [-6.167, 1.766, -7.903], [-4.62, 4.415, -7.899], [-1.543, 4.453, -7.88], [-1.541, -0.885, -7.863], [-3.061, 1.788, -7.849], [-4.619, -0.89, -7.809], [-6.153, -5.323, -7.253], [-4.622, 2.655, -7.242], [-3.088, 5.323, -7.241], [-1.524, 2.674, -7.241], [-4.613, -2.679, -7.238], [-6.164, 0.004, -7.22], [-3.072, 0.006, -7.212], [-4.616, -2.672, -5.348], [-6.16, 0.004, -5.338], [-3.075, 0.002, -5.333], [-4.618, 2.66, -5.35], [-0.0, 0.004, -5.356], [-1.531, 2.668, -5.349], [-3.083, 5.326, -5.35], [-6.152, -3.554, -4.717], [-1.541, 4.442, -4.716], [-4.617, -0.89, -4.719], [-6.156, 1.779, -4.716], [-1.537, -0.889, -4.719], [-3.074, 1.779, -4.718], [-4.617, 4.437, -4.718], [-6.153, -3.553, -2.831], [-1.538, 4.441, -2.831], [-4.615, -0.888, -2.831], [-6.153, 1.776, -2.831], [-1.538, -0.888, -2.831], [-3.077, 1.776, -2.831], [-4.615, 4.441, -2.831], [-1.538, 0.888, -2.204], [-3.077, 3.553, -2.204], [-6.153, -1.776, -2.204], [-1.538, 6.217, -2.204], [-3.077, -1.776, -2.204], [-4.615, 0.888, -2.204], [-6.153, 3.553, -2.204], [-1.538, 0.888, -0.317], [-3.077, 3.553, -0.317], [-6.153, -1.776, -0.317], [-1.538, 6.217, -0.317], [-3.077, -1.776, -0.317], [-4.615, 0.888, -0.317], [-6.153, 3.553, -0.317], [-4.615, -2.664, 0.314], [-6.153, 0.0, 0.314], [-3.077, 0.0, 0.314], [-4.615, 2.664, 0.314], [0.0, 0.0, 0.314], [-1.538, 2.664, 0.314], [-3.077, 5.329, 0.314], [-4.615, -2.664, 2.206], [-6.153, 0.0, 2.206], [-3.077, 0.0, 2.206], [-4.615, 2.664, 2.206], [0.0, 0.0, 2.206], [-1.538, 2.664, 2.206], [-3.077, 5.329, 2.206], [-1.538, 0.888, 2.831], [-3.077, 3.553, 2.831], [-6.153, -1.776, 2.831], [-1.538, 6.217, 2.831], [-3.077, -1.776, 2.831], [-4.615, 0.888, 2.831], [-6.153, 3.553, 2.831], [-1.539, 0.898, 4.718], [-3.078, 3.554, 4.725], [-6.147, -1.779, 4.718], [-1.536, 6.226, 4.717], [-3.079, -1.775, 4.726], [-4.617, 0.882, 4.729], [-6.155, 3.546, 4.718], [-6.147, -3.554, 5.346], [-1.527, 4.447, 5.327], [-4.617, -0.894, 5.366], [-6.151, 1.775, 5.359], [-1.54, -0.875, 5.334], [-3.082, 1.774, 5.351], [-4.627, 4.437, 5.343], [-1.517, 4.457, 7.202], [-1.541, -0.871, 7.216], [-4.637, 4.435, 7.234], [-6.145, -3.557, 7.243], [-3.08, 1.764, 7.247], [-6.142, 1.781, 7.264], [-4.625, -0.901, 7.279], [-3.081, 5.331, 7.75], [-1.533, 2.679, 7.805], [-7.69, 2.662, 7.871], [-4.6, 2.669, 7.891], [-3.086, -0.02, 7.89], [-6.147, 0.016, 7.909], [-4.626, -2.675, 7.926], [-3.089, 5.329, 9.577], [-1.538, 2.717, 9.657], [-7.694, 2.658, 9.779], [-3.093, -0.056, 9.813], [-4.556, 2.678, 9.826], [-6.147, 0.053, 9.854], [-4.65, -2.7, 9.905], [-1.581, 4.492, 10.312], [-1.526, -0.964, 10.349], [-2.992, 1.748, 10.368], [-4.544, 4.471, 10.409], [-6.293, -3.577, 10.445], [-6.114, 1.862, 10.5], [-4.657, -0.908, 10.558], [-2.88, 5.408, 12.34], [-1.809, 1.489, 12.458], [-5.847, 2.587, 12.834], [-1.157, 3.761, 12.835], [-1.993, 7.574, 12.873], [-4.969, -1.164, 12.972], [-5.112, 4.88, 13.1], [-4.068, 1.034, 13.084], [-3.135, 3.302, 14.423], [-2.363, -0.792, 14.476], [-7.041, 0.462, 14.572], [-6.138, -3.61, 14.602], [-4.326, 0.948, 15.531], [-3.572, -3.073, 15.576], [-5.962, 2.681, 15.879], [-5.192, -1.29, 15.787], [-2.855, 5.371, 16.173], [-2.059, 1.37, 16.126], [-0.469, -0.393, 16.702], [-1.238, 3.602, 16.623], [-3.94, 3.089, 17.515], [-3.197, -0.92, 17.53], [-5.238, -3.316, 17.787], [-5.987, 0.554, 17.76], [-2.54, 5.431, 18.651], [-1.774, 1.438, 18.622], [-1.69, 7.671, 19.152], [-0.896, 3.673, 19.126], [-4.756, 5.001, 19.359], [-3.987, 0.997, 19.329], [-5.626, 2.754, 19.761], [-4.833, -1.233, 19.919], [-2.929, 3.28, 20.672], [-2.166, -0.71, 20.679], [-6.244, -3.532, 20.944], [-6.995, 0.396, 20.946]]}, "structure_relaxed_in_r2scan": {"lattice_angstrom": [[-1.538, 7.993, 0.0], [-6.153, -5.329, 0.0], [-2.845, -1.046, 38.358]], "species": ["Pt", "Pt", "Si", "Si", "Si", "Si", "Pt", "Pt", "Nb", "Nb", "Nb", "Nb", "Pt", "Pt", "Si", "Si", "Si", "Si", "Si", "Si", "Si", "C", "C", "C", "C", "C", "C", "C", "Si", "Si", "Si", "Si", "Si", "Si", "Si", "C", "C", "C", "C", "C", "C", "C", "Si", "Si", "Si", "Si", "Si", "Si", "Si", "C", "C", "C", "C", "C", "C", "C", "Si", "Si", "Si", "Si", "Si", "Si", "Si", "C", "C", "C", "C", "C", "C", "C", "Si", "Si", "Si", "Si", "Si", "Si", "Si", "C", "C", "C", "C", "C", "C", "C", "Si", "Si", "Si", "Si", "Si", "Si", "Si", "C", "C", "C", "C", "C", "C", "C", "Si", "Si", "Si", "Si", "Si", "Si", "Si", "C", "C", "C", "C", "C", "C", "C", "Si", "Si", "Si", "Si", "Si", "Si", "Si", "C", "C", "C", "C", "C", "C", "C", "Si", "Si", "Si", "Si", "Si", "Si", "Si", "C", "C", "C", "C", "C", "C", "C", "Si", "Si", "Si", "Si", "Si", "Si", "Si", "Pt", "Pt", "Pt", "Si", "Si", "Pt", "Si", "Si", "Nb", "Nb", "Nb", "Nb", "Pt", "Pt", "Si", "Si", "Si", "Si", "Pt", "Pt", "Nb", "Nb", "Nb", "Nb", "Pt", "Pt", "Si", "Si", "Si", "Si", "Pt", "Pt", "Nb", "Nb", "Nb", "Nb"], "cartesian_positions_angstrom": [[-1.559, 1.883, -16.489], [-2.307, 5.959, -16.491], [-3.177, 3.703, -16.177], [-5.504, -2.924, -15.87], [-2.394, -0.328, -15.86], [-6.24, 1.036, -15.855], [-5.39, 3.295, -15.384], [-4.588, -0.669, -15.318], [-1.154, 4.006, -14.45], [-0.375, 0.11, -14.327], [-3.218, 1.961, -14.131], [-3.78, 5.34, -14.1], [-4.92, -2.864, -13.539], [-5.898, 1.138, -13.452], [-1.89, 6.146, -12.423], [-2.899, 3.672, -12.319], [-6.306, 3.22, -12.328], [-1.706, 0.862, -12.316], [-5.992, -1.276, -12.214], [-3.352, -1.623, -12.123], [-4.185, 0.566, -12.056], [-6.16, 3.494, -10.455], [-1.594, 6.209, -10.472], [-3.048, 3.564, -10.412], [-1.55, 0.907, -10.426], [-6.144, -1.702, -10.366], [-3.115, -1.8, -10.286], [-4.556, 0.886, -10.261], [-6.143, -3.534, -9.833], [-4.618, 4.408, -9.793], [-6.164, 1.74, -9.798], [-1.549, 4.467, -9.754], [-1.556, -0.89, -9.766], [-3.05, 1.807, -9.723], [-4.607, -0.881, -9.643], [-6.147, -3.545, -7.916], [-6.164, 1.764, -7.893], [-4.62, 4.42, -7.89], [-1.54, 4.456, -7.867], [-1.54, -0.879, -7.878], [-3.057, 1.791, -7.848], [-4.618, -0.887, -7.796], [-6.151, -5.324, -7.257], [-4.618, 2.657, -7.244], [-3.086, 5.328, -7.246], [-1.525, 2.676, -7.239], [-4.612, -2.677, -7.235], [-6.163, 0.007, -7.216], [-3.068, 0.01, -7.218], [-4.614, -2.672, -5.343], [-6.158, 0.006, -5.331], [-3.071, 0.005, -5.334], [-4.617, 2.66, -5.35], [0.001, 0.004, -5.357], [-1.529, 2.669, -5.345], [-3.082, 5.329, -5.35], [-6.151, -3.554, -4.716], [-1.54, 4.444, -4.716], [-4.615, -0.888, -4.718], [-6.155, 1.781, -4.716], [-1.536, -0.887, -4.719], [-3.074, 1.781, -4.718], [-4.616, 4.437, -4.718], [-6.153, -3.553, -2.831], [-1.538, 4.441, -2.831], [-4.615, -0.888, -2.831], [-6.153, 1.776, -2.831], [-1.538, -0.888, -2.831], [-3.077, 1.776, -2.831], [-4.615, 4.441, -2.831], [-1.538, 0.888, -2.204], [-3.077, 3.553, -2.204], [-6.153, -1.776, -2.204], [-1.538, 6.217, -2.204], [-3.077, -1.776, -2.204], [-4.615, 0.888, -2.204], [-6.153, 3.553, -2.204], [-1.538, 0.888, -0.317], [-3.077, 3.553, -0.317], [-6.153, -1.776, -0.317], [-1.538, 6.217, -0.317], [-3.077, -1.776, -0.317], [-4.615, 0.888, -0.317], [-6.153, 3.553, -0.317], [-4.615, -2.664, 0.314], [-6.153, 0.0, 0.314], [-3.077, 0.0, 0.314], [-4.615, 2.664, 0.314], [0.0, 0.0, 0.314], [-1.538, 2.664, 0.314], [-3.077, 5.329, 0.314], [-4.615, -2.664, 2.206], [-6.153, 0.0, 2.206], [-3.077, 0.0, 2.206], [-4.615, 2.664, 2.206], [0.0, 0.0, 2.206], [-1.538, 2.664, 2.206], [-3.077, 5.329, 2.206], [-1.538, 0.888, 2.831], [-3.077, 3.553, 2.831], [-6.153, -1.776, 2.831], [-1.538, 6.217, 2.831], [-3.077, -1.776, 2.831], [-4.615, 0.888, 2.831], [-6.153, 3.553, 2.831], [-1.537, 0.899, 4.714], [-3.075, 3.556, 4.723], [-6.145, -1.778, 4.712], [-1.534, 6.227, 4.713], [-3.078, -1.775, 4.724], [-4.614, 0.883, 4.723], [-6.152, 3.548, 4.713], [-6.143, -3.553, 5.346], [-1.523, 4.451, 5.326], [-4.616, -0.892, 5.365], [-6.145, 1.776, 5.356], [-1.537, -0.873, 5.335], [-3.08, 1.774, 5.35], [-4.625, 4.438, 5.346], [-1.513, 4.461, 7.191], [-1.535, -0.871, 7.212], [-4.634, 4.436, 7.233], [-6.142, -3.555, 7.235], [-3.079, 1.763, 7.24], [-6.138, 1.781, 7.254], [-4.622, -0.9, 7.273], [-3.074, 5.33, 7.755], [-1.533, 2.683, 7.799], [-7.681, 2.663, 7.871], [-4.596, 2.669, 7.896], [-3.081, -0.024, 7.896], [-6.142, 0.018, 7.914], [-4.626, -2.673, 7.932], [-3.08, 5.33, 9.582], [-1.543, 2.714, 9.637], [-7.683, 2.656, 9.762], [-3.091, -0.06, 9.812], [-4.557, 2.676, 9.831], [-6.146, 0.049, 9.855], [-4.657, -2.7, 9.908], [-1.573, 4.471, 10.319], [-1.516, -0.955, 10.356], [-2.986, 1.746, 10.374], [-4.543, 4.477, 10.401], [-6.308, -3.581, 10.435], [-6.118, 1.857, 10.504], [-4.659, -0.91, 10.569], [-2.94, 5.368, 12.325], [-1.782, 1.494, 12.439], [-5.883, 2.465, 12.889], [-1.134, 3.763, 12.784], [-2.038, 7.532, 12.773], [-4.964, -1.155, 13.027], [-5.127, 4.828, 13.113], [-4.006, 1.02, 13.047], [-3.175, 3.272, 14.346], [-2.381, -0.81, 14.46], [-7.143, 0.433, 14.569], [-6.188, -3.703, 14.571], [-4.415, 0.895, 15.49], [-3.632, -3.114, 15.58], [-6.051, 2.631, 15.844], [-5.264, -1.343, 15.767], [-2.934, 5.319, 16.168], [-2.148, 1.328, 16.11], [-0.536, -0.43, 16.73], [-1.299, 3.557, 16.598], [-4.016, 3.012, 17.473], [-3.272, -0.954, 17.521], [-5.291, -3.345, 17.798], [-6.03, 0.546, 17.775], [-2.608, 5.37, 18.602], [-1.839, 1.401, 18.59], [-1.745, 7.624, 19.143], [-0.946, 3.633, 19.099], [-4.803, 4.968, 19.372], [-4.035, 0.974, 19.378], [-5.694, 2.728, 19.768], [-4.903, -1.267, 19.919], [-2.955, 3.266, 20.681], [-2.229, -0.736, 20.665], [-6.325, -3.602, 20.959], [-7.082, 0.356, 20.934]]}}], "notes_on_the_results": {"notes": ["the search could add or remove atoms at the chemical potentials given, as if from a reservoir, and the interface energy includes what that gained; had the two crystals been their only source, with pure elements left over, the same cells would give 2.46 J/m², or less if those elements reacted in turn"]}, "run_times": ["structure search with the learned potential PET-MAD, 2 runs (183 to 214 atoms): 702 to 844 s each on 16 vCPUs (AMD EPYC, Intel Xeon).", "r²SCAN relaxation in our DFT code (183 atoms): 446 s on 16 vCPUs (Intel Xeon).", "r²SCAN single point in our DFT code (183 atoms): 981 s on 16 vCPUs (Intel Xeon)."]}